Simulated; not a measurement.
{"formula": "Ba3TiBi3", "space_group": "Cmce", "property": "orbital make-up of the electronic states", "method": {"name": "r²SCAN+rVV10, with Löwdin's projections of the states", "program": "our DFT code", "known_error": "In our tests on 61 crystals, our DFT code and VASP agreed within 0.05 eV on a centre and 1 point on a share nine times in ten, but another choice of orbitals often changes a share by 10 to 60% of itself, and typically moves a centre by 0.1 eV, or by 0.3 for an early metal's d and 0.7 for a metal's p."}, "notes": ["Our DFT code projects the states on free atoms' orbitals, made orthogonal by Löwdin's method, and our own script averages over energy, so counts and shares are approximate.", "A shell's centre is the mean energy of the middle 80% of its filled states, over all its element's atoms, and its marks are the means around their 10% and 90% points. Its count includes its share of the bonds, so a formally empty shell has one too.", "Energies are from the Fermi level, and states are counted down to −17 eV. A shell may have gaps between its marks, so its centre is a mean and needn't be a level. Weight in a distant band can pull a mark far out, and the centre too.", "Densities of states are of both spins, and are converged to about 5%, except beside narrow peaks and in dips. Those at the Fermi level are averaged over about 0.1 eV, so beside a steep edge they take in its tail.", "The rest of the states lies in shells that aren't named, such as most elements' outer s, or in no orbital, as between the atoms. Most metals' empty p shells aren't projected on, so their neighbours' counts and shares take in part of that weight.", "The empty d shell of Ba is projected on for the shares, and not for the counts.", "The d shell of Ba is wide enough to take in part of the neighbours' states, so its weight at the Fermi level can be too high.", "These states are calculated without spin–orbit coupling, which would split Ba 5p and Bi 6p.", "The remaining notes are on the crystal's structure and ground state.", "r²SCAN+rVV10 can give a metal moments that are too large, or that the real one lacks, and can choose the wrong order."], "caution": "The crystal's structure or ground state is in some doubt; see the notes after the results.", "values": {"filled_shells": {"Ba 5p": {"electrons_per_atom": 6.0, "centre_eV": -14.42, "lower_mark_eV": -14.6, "upper_mark_eV": -14.3}, "Ti 3d": {"electrons_per_atom": 2.8, "centre_eV": -1.83, "lower_mark_eV": -3.7, "upper_mark_eV": -0.5}, "Bi 6s": {"electrons_per_atom": 1.8, "centre_eV": -10.68, "lower_mark_eV": -11.3, "upper_mark_eV": -10.4}, "Bi 6p": {"electrons_per_atom": 4.6, "centre_eV": -2.13, "lower_mark_eV": -3.3, "upper_mark_eV": -1.3}}, "states_at_the_fermi_level_per_eV_per_atom": 0.38, "mean_states_per_eV_per_atom_in_ranges_from_the_fermi_level": {"−1.5 to 0 eV": 0.38, "−0.3 to 0 eV": 0.24, "0 to 0.3 eV": 0.66, "0 to 1.5 eV": 0.97}, "shares_at_the_fermi_level_percent": {"Ti 3d": 47, "Ba 5d": 35, "Bi 6p": 12, "Bi 6s": 1, "the rest": 5}, "states_at_the_fermi_level_per_eV_per_atom_of_its_element": {"Ba 5d": 0.31, "Ti 3d": 1.25, "Bi 6s": 0.007, "Bi 6p": 0.11}}, "structure": {"cell": {"a": 21.432, "b": 7.39, "c": 14.416}, "sites": [["Ba", "8f", 0, 0.1783, 0.1559], ["Ba", "16g", 0.1752, 0.1934, 0.8685], ["Ti", "8d", 0.417, 0, 0], ["Bi", "8f", 0, 0.2199, 0.4003], ["Bi", "16g", 0.1587, 0.1987, 0.6192]], "relaxed_in": "r²SCAN+rVV10", "starting_structure": "a calculated one from the Alexandria database"}, "ground_state": {"method": "r²SCAN+rVV10", "program": "our DFT code", "energy_above_hull_meV_per_atom": 44, "magnetic_order": "ferromagnetic", "kind_of_order_is_decided_in_this_method": false}, "notes_on_the_results": {"notes": ["Within 1.5 eV of the Fermi level the density of states, per eV and atom and averaged over about 0.1 eV, is highest (1.53) at +0.90 eV. Unaveraged, it is under 0.002, as in a gap or a very light band, from about −0.73 to −0.33 eV.", "The remaining notes are on the crystal's structure and ground state.", "The magnetic order is undecided, since the lowest states are too close to rank with confidence.", "The ground state's Fermi level lies about 0.3 eV above a gap of about 0.5 eV, with 2 electrons between them for every 28 atoms."]}, "run_times": {"this_property": ["Our DFT code, r²SCAN+rVV10 single point with density of states, 2 runs (28 atoms, 75 k-points, 500-point k-mesh for the density of states, spin-polarised): 6.9 to 15 min each on 16 vCPUs.", "Of these, the runs added for the analysis of the shells (methods run: r²SCAN+rVV10) used 4.0 vCPU-hours.", "Of these, the runs added for the analysis of the Fermi level (methods run: r²SCAN+rVV10) used 1.8 vCPU-hours.", "A calculation may also rest on runs that weren't added for it."]}}